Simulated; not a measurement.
{"formula": "W(PO4)F", "space_group": "C2/c", "property": "surface energy and band edges", "of": {"face": "(0 0 1)", "terminations": ["O, with O at 0.11 Å and W at 0.84 Å beneath it as cut", "PF, with O at 0.84 Å beneath it as cut"]}, "method": {"name": "r²SCAN+U (U = 3 eV on W) on a slab, with HSE06 for the band edges that are marked so", "program": "dft", "known_error": "Magnets with a gap are untested, and on ten faces of other crystals ionisation energies were on average 0.8 eV too low in r²SCAN and 0.4 eV off in HSE06, and up to 1.7 and 1.1 too low. No slab in those tests had a U."}, "notes": ["The slab was started in the crystal's magnetic order, and no other was tried at the face.", "The band edges are the crystal's own, and leave out the face's states in the gap, which either side may hold.", "The moments are sizes, for each element's outermost atoms, however deep those lie. Each is within a sphere whose radius is about 0.4 of its atom's shortest bond, so a change in that bond at the face changes the value by that alone.", "The cut breaks 7.1 P–O (1.53 to 1.54 Å) and 3.6 W–F (2.06 Å) bonds per nm², for the two new faces together.", "The slab's two sides differ, so its energy and stress are their means, and any pair of numbers is in the order of the terminations.", "The slab is bare and stoichiometric. A learned potential (PET-OMat) chose its cut and starting positions, from which r²SCAN+U relaxed it, with its middle held. A reconstruction may have been missed.", "The values leave out spin–orbit coupling.", "The remaining notes are on the crystal's structure and ground state.", "The gap in r²SCAN+U may be too narrow, but a U on Mo or W can also open a gap in a crystal that is really a metal.", "The magnetic orders were compared without spin–orbit coupling, which is strong on W, and can change which is lowest.", "r²SCAN+U can choose the wrong magnetic order, or give one to a crystal that really has none."], "caution": "Some of these results are doubtful; see the notes after them.", "structure": {"cell": {"a": 7.1, "b": 7.883, "c": 7.542, "beta": 116.7}, "sites": [["W", "4c", 0.25, 0.25, 0], ["P", "4e", 0, 0.0899, 0.25], ["O", "8f", 0.048, 0.203, 0.1107], ["O", "8f", 0.193, 0.0203, 0.875], ["F", "4e", 0, 0.6566, 0.25]], "relaxed_in": "r²SCAN+U (U = 3 eV on W)", "starting_structure": "a calculated one from the Alexandria database", "slab": {"atoms": 84, "thickness_A": 20.2, "surface_cell": {"a": 7.1, "b": 7.88, "gamma": 90.0}}}, "values": {"mean_surface_energy_J_per_m2": 1.18, "ionisation_energy_eV": [8.21, 6.48], "electron_affinity_eV": [5.92, 4.19], "ionisation_energy_hse06_eV": [7.88, 6.15], "electron_affinity_hse06_eV": [5.84, 4.11], "filled_surface_states_above_valence_top_eV": 0.27, "empty_surface_states_below_conduction_bottom_eV": 0.11, "mean_tensile_surface_stress_averaged_over_directions_N_per_m": 0.0, "outer_atoms_move_out_from_slab_middle_A": [{"O": -0.66}, {"P": -0.24, "F": 0.0}], "moment_within_spheres_of_topmost_atoms_μB": [{"W": 0.0}, {"W": 0.83}], "their_moment_within_spheres_in_the_crystal_μB": [{"W": 0.96}, {"W": 0.96}]}, "ground_state": {"method": "r²SCAN+U", "program": "dft", "energy_above_hull_meV_per_atom": 0, "magnetic_order": "antiferromagnetic"}, "notes_on_the_results": {"notes": ["Relaxing moves O atoms by up to 2.0 Å, so the values are of a face that has rearranged, and may no longer end as it was cut.", "In HSE06 the crystal and the slab may have their open shells in different states, so its band edges are less sure.", "In the slab's middle, the orbitals that have a U started from the crystal's own filling. Near its faces they went on from a thinner slab's, which had started from that too. The free atoms were slightly shaken. Some or all of the outer W ions ended in another filling than the crystal's. The outer ions' other fillings weren't searched, and one may lie lower.", "The remaining notes are on the crystal's structure and ground state.", "The crystal's relaxation began in space group P-1 with 14 atoms in the primitive cell, and ended within 0.03 Å of the higher symmetry of space group C2/c.", "In rougher runs, whose k-points may differ, another magnetic order lies only 2.8 meV per W above the one that is given, and has a gap in r²SCAN+U that is about 0.3 eV narrower."]}, "run_times": {"this_property": ["The learned potential PET-OMat, first guess at the structure, which DFT may not use (28 atoms): 10 s on 4 vCPUs (Intel Xeon).", "The learned potential PET-OMat, screening and relaxations of candidate slabs, 4 runs: from 2.8 min (at most 96 atoms, 1 face) to 8.6 min (at most 200 atoms, 4 faces) on 16 vCPUs (Intel Xeon), summing to 24 min.", "r²SCAN+U relaxation in a fixed cell, 10 runs (spin-polarised): from 38 s (28 atoms, 30 k-points, 6 steps) to 9.5 min (84 atoms, 6 k-points, cell with vacuum, 16 steps) on 16 vCPUs, summing to 46 min.", "r²SCAN+U single point, 14 runs (spin-polarised): from 12 s (28 atoms, 30 k-points) to 2.9 min (140 atoms, 6 k-points, cell with vacuum) on 16 vCPUs (AMD EPYC), summing to 15 min.", "r²SCAN+U single point with band energies, 4 runs (spin-polarised): from 10 s (28 atoms, 3×3×3 k-mesh, bands at 1 k-point) to 6.9 min (140 atoms, 6 k-points, bands at 17 k-points, cell with vacuum) on 16 vCPUs (AMD EPYC), summing to 17 min.", "HSE06 single point with band energies, 2 runs (28 atoms, 3×3×3 k-mesh, bands at 2 k-points, spin-polarised): 64 to 67 s each on 16 vCPUs (AMD EPYC).", "PBEsol+U single point, 2 runs (28 atoms, 8 k-points, spin-polarised): 16 s each on 4 vCPUs (AMD EPYC).", "PBEsol+U search for the lowest filling of the orbitals (28 atoms, 8 k-points, spin-polarised, light settings): 1.7 min on 4 vCPUs (AMD EPYC).", "HSE06 single point, 2 runs (84 atoms, 4 k-points, spin-polarised, cell with vacuum): 76 to 80 min each on 32 vCPUs (AMD EPYC).", "HSE06 single point (56 atoms, 4 k-points, spin-polarised, cell with vacuum): 52 min on 16 vCPUs (AMD EPYC).", "Together these used 125 vCPU-hours.", "These runs were for 4 cuts of its faces together."]}}